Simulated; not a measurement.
{"property": "energy of a planar fault", "host": "AlN", "host_structure": "wurtzite", "fault": "I2 stacking fault on (0 0 0 1)", "condition": "10×10²⁰ free holes per cm³", "series": ["The I2 stacking fault on (0 0 0 1) in wurtzite AlN, by free carriers"], "definition": "The energy is the excess over the perfect crystal, for each unit of the fault's area. The carriers have a uniform background of opposite charge in place of dopants, in the neutral crystal's lattice. The smearing weakens their binding, and a deep level can draw only on the carriers of this short cell.", "method": "r²SCAN, with plane waves and PAW, in a periodic cell of 40 atoms with no vacuum, and one fault in its 50 Å. The stacking defines the structure, so none was searched for. The atoms and the cell relaxed along the normal, keeping the threefold symmetry. The plane waves faded out smoothly about a cutoff of 510 eV, with Gaussian smearing of 0.1 eV, and energies are taken to zero width. It was relaxed on 16×16×1 (generalised) k-points, and its energy is on 33×33×3 (generalised). The DFT code's search for lower electronic states ran on each final structure, and included magnetic ones. HSE06, PBEsol and LDA repeated it as single points on r²SCAN's structures, at 480, 480 and 480 eV. The structures were scaled by 1.002 for PBEsol and 0.994 for LDA, which brings the pure host to that functional's own volume. HSE06 took the coarser mesh, and its energies add r²SCAN's change from that to the finer one. There is no spin–orbit coupling, and no vibration or temperature. Neighbours are listed out to 2.30 Å, or to 1.22 times the nearest one's distance if that is more.", "known_errors": "Against measured intrinsic, I2 and single Shockley faults in 20 semiconductors, the median error was 10% (6 mJ/m²) in r²SCAN, 11% in HSE06, 18% in PBEsol and 29% in LDA. r²SCAN missed by a factor of 1.7 to 4.6 in ZnO, where it was low, and in GaN, InN, BeO, ZnS and ZnSe, where it was high. Other stackings' energies weren't checked. Cells half as long again moved 14 faults' energies by 1.2 mJ/m² (0.5%) on average, and at most by 9 (2.5%). The effect of strain or of carriers hasn't been checked against measurements.", "fault_energy_mJ_per_m2": {"r2SCAN": 209, "HSE06": 233, "PBEsol": 192, "LDA": 198}, "agreement": "The methods agree on the sign. They span 41, or 20% of their mean size.", "at_the_fault_r2SCAN": {"energy_for_each_cell_of_the_plane_meV": 109.0, "area_of_that_cell_ang2": 8.36, "on_the_coarser_mesh_mJ_per_m2": 210, "expansion_along_the_normal_ang": 0.075, "layers_by_cubic_or_hexagonal_stacking": "hhhhhhhhhcchhhhhhhhh", "nearest_inequivalent_atoms": [{"element": "N", "height_ang": -5.31, "stacking": "hexagonal", "neighbours_ang": "3 Al at 1.889, 1 Al at 1.902", "bader_charge_e": -2.48}, {"element": "Al", "height_ang": -4.72, "stacking": "hexagonal", "neighbours_ang": "3 N at 1.889, 1 N at 1.898", "bader_charge_e": 2.5}, {"element": "N", "height_ang": -2.82, "stacking": "hexagonal", "neighbours_ang": "3 Al at 1.892, 1 Al at 1.898", "bader_charge_e": -2.47}, {"element": "Al", "height_ang": -2.22, "stacking": "cubic", "neighbours_ang": "3 N at 1.892, 1 N at 1.906", "bader_charge_e": 2.5}, {"element": "N", "height_ang": -0.31, "stacking": "cubic", "neighbours_ang": "3 Al at 1.896, 1 Al at 1.906", "bader_charge_e": -2.47}, {"element": "Al", "height_ang": 0.3, "stacking": "cubic", "neighbours_ang": "3 N at 1.896, 1 N at 1.906", "bader_charge_e": 2.49}, {"element": "N", "height_ang": 2.21, "stacking": "cubic", "neighbours_ang": "3 Al at 1.895, 1 Al at 1.906", "bader_charge_e": -2.48}, {"element": "Al", "height_ang": 2.82, "stacking": "hexagonal", "neighbours_ang": "4 N at 1.896", "bader_charge_e": 2.5}, {"element": "N", "height_ang": 4.72, "stacking": "hexagonal", "neighbours_ang": "3 Al at 1.890, 1 Al at 1.897", "bader_charge_e": -2.49}, {"element": "Al", "height_ang": 5.31, "stacking": "hexagonal", "neighbours_ang": "3 N at 1.890, 1 N at 1.900", "bader_charge_e": 2.5}]}, "perfect_crystal_r2SCAN": {"space_group": "P6_3mc (186)", "unstrained_cell_to_which_the_indices_refer": {"a_ang": 3.107, "b_ang": 3.107, "c_ang": 4.979, "alpha": 90.0, "beta": 90.0, "gamma": 120.0}, "bulk_modulus_at_fixed_shape_and_sites_GPa": 211, "unstrained_gap_eV": 4.91, "atoms": [{"element": "N", "neighbours_ang": "3 Al at 1.887, 1 Al at 1.904", "bader_charge_e": -2.48}, {"element": "Al", "neighbours_ang": "3 N at 1.887, 1 N at 1.904", "bader_charge_e": 2.5}]}, "structure_r2SCAN": {"space_group": "R3m (160)", "cell_ang": [[3.107, 0.0, 0.0], [1.554, 2.691, 0.0], [-1.554, -0.897, 49.864]], "atoms_ang": ["Al 0.000 0.000 -0.037", "N 0.000 0.000 1.867", "Al 1.554 0.897 2.453", "N 1.554 0.897 4.357", "Al 0.000 0.000 4.942", "N 0.000 0.000 6.846", "Al 1.554 0.897 7.431", "N 1.554 0.897 9.336", "Al 0.000 0.000 9.921", "N 0.000 0.000 11.825", "Al 1.554 0.897 12.410", "N 1.554 0.897 14.314", "Al 0.000 0.000 14.900", "N 0.000 0.000 16.804", "Al 1.554 0.897 17.392", "N 1.554 0.897 19.293", "Al 0.000 0.000 19.886", "N 0.000 0.000 21.785", "Al 1.554 0.897 22.385", "N 1.554 0.897 24.291", "Al 3.107 1.794 24.905", "N 3.107 1.794 26.811", "Al 0.000 0.000 27.421", "N 0.000 0.000 29.318", "Al 3.107 1.794 29.911", "N 3.107 1.794 31.811", "Al 0.000 0.000 32.402", "N 0.000 0.000 34.304", "Al 3.107 1.794 34.891", "N 3.107 1.794 36.795", "Al 0.000 0.000 37.380", "N 0.000 0.000 39.285", "Al 3.107 1.794 39.869", "N 3.107 1.794 41.774", "Al 0.000 0.000 42.359", "N 0.000 0.000 44.263", "Al 3.107 1.794 44.848", "N 3.107 1.794 46.752", "Al 0.000 0.000 47.338", "N 0.000 0.000 49.242"]}, "notes_on_the_results": {"doubts": ["In HSE06 the DFT code warned of excitonic_instability. That is a numerical caution on a cell with little or no gap, and not a finding."]}, "run_times": ["r²SCAN relaxation of the perfect crystal, in the DFT code (4 atoms): 10 s on 8 vCPUs (AMD EPYC).", "r²SCAN relaxation of a fault, with single points of it and of the perfect crystal, in the DFT code (40 atoms): 977 s on 16 vCPUs (Intel Xeon).", "HSE06 single points on r²SCAN's structures, in the DFT code (40 atoms): 1,279 s on 16 vCPUs (AMD EPYC).", "PBEsol search for the perfect crystal's volume, in the DFT code (4 atoms): 4 s on 8 vCPUs (AMD EPYC).", "PBEsol single points on r²SCAN's structures, in the DFT code (40 atoms): 378 s on 16 vCPUs (Intel Xeon).", "LDA search for the perfect crystal's volume, in the DFT code (4 atoms): 4 s on 8 vCPUs (AMD EPYC).", "LDA single points on r²SCAN's structures, in the DFT code (40 atoms): 188 s on 32 vCPUs (AMD EPYC 9755)."]}